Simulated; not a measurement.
{"series": "Loss of Me from MH3Me as a radical, in the gas", "what_changes": "the central atom, M", "about": "These values are gathered from the members' own records, and the series may have further members that aren't given here. A pair of members is compared in the methods that have both. The methods disagree on it if two put it in opposite orders, each by more than any stated margin, and it's otherwise too close to tell if one is within that margin. Signs are counted likewise. A percentage is null where the mean size is within the margin. Agreement between methods doesn't show that they're right.", "quantities": [{"quantity": "the reaction's enthalpy at 298 K, in kJ/mol", "methods_and_checks": ["Single points, in Gaussian bases, on PBE0-D3(BJ) structures, with shared vibrational and spin–orbit terms. CCSD(T) is in a triple-zeta basis, with MP2's correction to quadruple zeta. A member may never have been made. The check that follows covers only the members that are marked as within it. On 36 measured main-group bond enthalpies (nearly all to H, halogens or alkyls, and none of them to Ga or In), ωB97M-V is off by a mean of 10 kJ/mol (3.1%), and passes the marks that were set beforehand."], "members": [{"member": "SiH3Me", "note": "It's within the check.", "ωB97M-V": 377.2, "PBE0-D3(BJ)": 359.3, "r²SCAN-D4": 341.8, "ωB97M(2)": 376.8, "CCSD(T)": 366.8}, {"member": "GeH3Me", "note": "It's within the check.", "ωB97M-V": 325.5, "PBE0-D3(BJ)": 319.9, "r²SCAN-D4": 302.6, "ωB97M(2)": 333.0, "CCSD(T)": 327.4}, {"member": "SnH3Me", "note": "It's within the check.", "ωB97M-V": 288.4, "PBE0-D3(BJ)": 280.9, "r²SCAN-D4": 262.9, "ωB97M(2)": 293.4, "CCSD(T)": 288.1}], "agreement": {"margin": 4.0, "all methods": {"on_each_member's_sign": {"agree": 3, "disagree": 0}, "on_each_pair's_order": {"agree": 3, "disagree": 0}}, "PBE0-D3(BJ) against ωB97M-V": {"on_each_member's_sign": {"agree": 3, "disagree": 0}, "on_each_pair's_order": {"agree": 3, "disagree": 0}, "mean_difference": -10.3, "mean_absolute_difference_as_percent_of_the_mean_size": 3.1, "mean_absolute_difference_in_changes_between_members_as_percent_of_their_mean_size": 13.9}, "r²SCAN-D4 against ωB97M-V": {"on_each_member's_sign": {"agree": 3, "disagree": 0}, "on_each_pair's_order": {"agree": 3, "disagree": 0}, "mean_difference": -27.9, "mean_absolute_difference_as_percent_of_the_mean_size": 8.5, "mean_absolute_difference_in_changes_between_members_as_percent_of_their_mean_size": 14.1}, "ωB97M(2) against ωB97M-V": {"on_each_member's_sign": {"agree": 3, "disagree": 0}, "on_each_pair's_order": {"agree": 3, "disagree": 0}, "mean_difference": 4.03, "mean_absolute_difference_as_percent_of_the_mean_size": 1.3, "mean_absolute_difference_in_changes_between_members_as_percent_of_their_mean_size": 8.9}, "CCSD(T) against ωB97M-V": {"on_each_member's_sign": {"agree": 3, "disagree": 0}, "on_each_pair's_order": {"agree": 3, "disagree": 0}, "mean_difference": -2.93, "mean_absolute_difference_as_percent_of_the_mean_size": 1.3, "mean_absolute_difference_in_changes_between_members_as_percent_of_their_mean_size": 13.9}}}, {"quantity": "the length of the bond that breaks, in Å", "methods_and_checks": ["Relaxed in PBE0-D3(BJ), in the DFT code. On 33 measured gas-phase bond lengths, PBE0-D3(BJ) is off by a mean of 0.009 Å (0.5%), and passes the marks that were set beforehand."], "members": [{"member": "SiH3Me", "PBE0-D3(BJ)": 1.87}, {"member": "GeH3Me", "PBE0-D3(BJ)": 1.946}, {"member": "SnH3Me", "PBE0-D3(BJ)": 2.14}]}]}